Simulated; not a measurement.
{"title": "Later ligand exchange, on amorphous SiO₂ with 4.1 OH per nm²: first SiI₄ binds at O–H and loses I as HI; and in this step the grafted group loses I as HI to another O–H", "sort": "later ligand exchange", "process": "Steps of this sort occur in a precursor's half-cycle of atomic layer deposition. These molecules and this surface are one of many combinations that were calculated for comparison, and need not be a working process.", "equation": "O–H* + O–SiI₃* → (O)₂SiI₂* + HI", "notation": "A star marks what is bound to the surface. The atoms before a grafted atom count the surface's hydrogens that its ligands have taken, and it may be bonded to more.", "surface": "amorphous SiO₂ with 4.1 OH per nm², carrying the product of O–H* + SiI₄ → O–SiI₃* + HI. Its Si atom is bonded to one O of the face's own", "molecules": ["SiI₄, silicon tetraiodide", "HI, hydrogen iodide"], "series": [{"series": "on amorphous SiO₂ with 4.1 OH per nm²: first MI₄ binds at O–H and loses I as HI; and in this step the grafted group loses I as HI to another O–H", "what_changes": "the central atom M", "here": "Si"}, {"series": "on amorphous SiO₂ with 4.1 OH per nm²: first SiL₄ binds at O–H and loses L as HL; and in this step the grafted group loses L as HL to another O–H", "what_changes": "the ligand L", "here": "I"}, {"series": "on amorphous SiO₂ with 4.1 OH per nm²: first a precursor of Si binds at O–H and loses I as HI; and in this step the grafted group loses I as HI to another O–H", "what_changes": "the rest of the precursor", "here": "SiI₄"}, {"series": "on amorphous SiO₂ with 4.1 OH per nm²: SiI₄ loses one I after another, the first as it arrives from the gas", "what_changes": "the number of ligands already lost", "here": 1}], "method": {"slab": "The slab was cut from a glass that the learned potential PET-MAD-S 1.6 quenched from the melt, and that r²SCAN+rVV10 relaxed to zero stress. Its lower part is held, and the cut bonds there are capped with H or OH. That potential chose which silanols to condense, and annealed the top, and r²SCAN+rVV10 then chose among several forms. This is one patch of 1.5 nm² of one glass, whose sites differ from each other and from other patches'. It has strained small rings, and hollows about 5 Å deep. The first exchange was kept to silanols with another Si's within 3.2 Å, so that a second is in reach. For this record DFT relaxed all but the 34 held atoms of the slab's 104 (Si₃₀H₁₁O₆₀I₃), in a periodic cell of 12.05 by 12.04 Å at 91° (1.45 nm²) that is 25 Å high.", "dft": "Plane-wave PAW DFT in our DFT code, with a cutoff of 540 eV (around which the plane waves fade out), the Γ point alone, Gaussian smearing of 0.01 eV and a dipole correction. Each gas is one molecule in a box, at the same cutoff. Structures were converged on r²SCAN+rVV10's own forces, to 0.03 eV/Å unless a doubt says otherwise, by our optimiser, in which a learned potential only chooses the next point. Each energy is then a single point with a search for lower electronic states, magnetic ones included. The values in HSE06-D3(BJ), rev-vdW-DF2, RPBE and ωB97M-V are such single points on r²SCAN+rVV10's structures, and not those methods' own minima or saddles. RPBE has no dispersion term, so can put a state that dispersion binds, as it does a large adsorbed molecule, far too high.", "search": "Paths were searched with the potential PET-MAD (PET-MAD-S 1.6, learned from r²SCAN without spin), with D3(BJ) added. From 6 choices of reacting atoms it relaxed 212 poses with the bonds half made, tried to climb from 24 of them to saddles, and drove the bonds from 20 other starts, and found 27 paths, repeats included. A second learned potential made 143 further searches for saddles. 5 of the lowest paths were then tried in DFT. The record gives one that runs downhill from the gas if there is one, and otherwise the lowest, preferring those without side reactions. Each saddle has a negative curvature in DFT, and was followed down on both sides. A lower path, or another reaction altogether, may exist.", "clusters": "A value “on a cluster” is the slab's in ωB97M-V, plus the named method's less ωB97M-V's on H5I3O2Si2, which is cut from each structure around the reacting atoms, with H on its 4 cut bonds. A gas is its own cluster. Those runs are our DFT code's, all-electron and scalar-relativistic, with the functionals in x2c-TZVPPall with added diffuse functions, and with no counterpoise correction. CCSD(T) is on restricted Hartree–Fock orbitals, with a frozen core and frozen natural orbitals, in x2c-TZVPPall, and MP2 adds the step to x2c-QZVPPall with diffuse functions, without extrapolating. Whatever the cluster leaves out, such as most of a molecule's binding by dispersion, stays the hybrid's. As a test of the cut, the change from r²SCAN+rVV10 to ωB97M-V in the barrier differs by 0.01 eV between cluster and slab, or 1% of that value.", "zero_point_terms": "They are harmonic, from the vibrations of 8 atoms at and around the reacting bonds, with all the others held. Each is for r²SCAN+rVV10's own states, and needn't suit a method whose value is between others.", "warnings": "The optimiser's points go through the program's interface for dynamics, which can warn of a trajectory's energy whenever the search jumps to an unrelated structure. A real change of electronic state at a given structure shows against its single point, and is then listed as a doubt."}, "known_errors": ["This sort of step missed our check against measurements. Against 4 measured apparent activation energies, of silanes with silica's OH and of water with Al–CH₃, with zero-point terms added, r²SCAN+rVV10 was off by 0.27 eV on average (31% of their mean size), and too low in 2. On the same structures the error was 0.26 eV (30%) in HSE06-D3(BJ), 0.28 eV (33%) in rev-vdW-DF2, 0.48 eV (56%) in RPBE. Of 5 differences over 0.3 eV between those cases, r²SCAN+rVV10 had the right sign in 3, and was off by 0.45 eV (55%) on average. One reference was measured in supercritical CO₂, and one is our slope through two measured rates. No barrier of a metal precursor, or on a nitride, was checked. As a rough test of energies, one molecule's ligand exchanges in r²SCAN+rVV10 released this share of a whole cycle's measured heat, which includes the film's condensation: 72% for Al₂O₃.", "In 97 random steps of this kind, searched with one potential, a second search with twice the tries found a path more than 0.1 eV lower, or one with no barrier, in 16, where barriers averaged 0.9 eV. Three slower ones hadn't ended, and neither search can find a mechanism that wasn't among its routes.", "On our structures, mostly of non-metals, VASP's single points repeated 133 of r²SCAN+rVV10's barriers to 0.008 eV on average (1% of their mean size), and 159 reaction energies to 0.012 eV (1%). A finer k-mesh moved such values by under 0.01 eV on average (under 1%), and by 0.17 eV at most.", "Energies are electronic ones, extrapolated to no smearing, with no zero-point, thermal or entropy terms and no spin–orbit coupling. They hold for this slab and coverage, and the slab's size wasn't varied for this case."], "reacting_bonds": {"site_and_mechanism": "at an OH bonded to one Si, with that group's own hydrogen", "bonds_to_form": ["H97–I102", "Si101–O96"], "bonds_to_break": ["O96–H97", "Si101–I102"]}, "outcome": "Two saddles were found on the path.", "values": [{"quantity": "barrier", "definition": "The energy of saddle 2 less that of the surface before the step. It's the path's largest rise from a minimum to a later saddle. The path itself starts 0.10 eV above the latter, and no barrier between those two was calculated.", "eV": {"r²SCAN+rVV10": 1.3, "CCSD(T) on a cluster": 1.41, "HSE06-D3(BJ)": 1.42, "rev-vdW-DF2": 1.3, "RPBE": 1.45, "ωB97M-V": 1.35}, "agreement": "The slab's 4 methods with dispersion span 0.12 eV, or 9% of r²SCAN+rVV10's value.", "zero_point_term_to_add_eV": {"r²SCAN+rVV10": -0.04}}, {"quantity": "reverse barrier", "definition": "The energy of saddle 2 less that of the path's end. It's the largest such rise on the way back from the path's end.", "eV": {"r²SCAN+rVV10": 1.24, "CCSD(T) on a cluster": 1.46, "HSE06-D3(BJ)": 1.29, "rev-vdW-DF2": 1.22, "RPBE": 1.13, "ωB97M-V": 1.36}, "agreement": "The slab's 4 methods with dispersion span 0.14 eV, or 11% of r²SCAN+rVV10's value.", "zero_point_term_to_add_eV": {"r²SCAN+rVV10": 0.06}}, {"quantity": "reaction energy", "definition": "The energy of the products apart less that of the surface before the step. It's negative where the step releases energy. The surface after was relaxed from this path's end, and may not be in its lowest form.", "eV": {"r²SCAN+rVV10": 0.39, "CCSD(T) on a cluster": 0.29, "HSE06-D3(BJ)": 0.58, "rev-vdW-DF2": 0.38, "RPBE": 0.14, "ωB97M-V": 0.33}, "agreement": "The slab's 4 methods with dispersion agree on the sign, and span 0.25 eV, or 64% of r²SCAN+rVV10's value. RPBE, without dispersion, has the same sign as r²SCAN+rVV10.", "zero_point_term_to_add_eV": {"r²SCAN+rVV10": -0.14}}, {"quantity": "reaction energy before anything leaves", "definition": "The energy of the path's end less that of the surface before the step.", "eV": {"r²SCAN+rVV10": 0.06, "CCSD(T) on a cluster": -0.05, "HSE06-D3(BJ)": 0.13, "rev-vdW-DF2": 0.08, "RPBE": 0.32, "ωB97M-V": -0.01}, "agreement": "The slab's 4 methods with dispersion lie on both sides of zero, and span 0.14 eV. RPBE, without dispersion, has the same sign as r²SCAN+rVV10. CCSD(T) on a cluster has the opposite sign to r²SCAN+rVV10.", "zero_point_term_to_add_eV": {"r²SCAN+rVV10": -0.1}}, {"quantity": "desorption energy of what leaves", "definition": "The energy of the products apart less that of the path's end. It includes the surface's relaxation afterwards, and no barrier to it was searched for.", "eV": {"r²SCAN+rVV10": 0.33, "CCSD(T) on a cluster": 0.34, "HSE06-D3(BJ)": 0.46, "rev-vdW-DF2": 0.3, "RPBE": -0.18, "ωB97M-V": 0.34}, "agreement": "The slab's 4 methods with dispersion agree on the sign, and span 0.16 eV, or 48% of r²SCAN+rVV10's value. RPBE, without dispersion, has the opposite sign to r²SCAN+rVV10.", "zero_point_term_to_add_eV": {"r²SCAN+rVV10": -0.04}}], "rate_constants": {"about": "log₁₀ of rates in s⁻¹ over one saddle at one site, by harmonic transition-state theory. Each takes its method's energies, and r²SCAN+rVV10's quantum vibrations of the atoms that the zero-point terms cover, with those under 50 cm⁻¹ raised to that. The spread is that of the methods with dispersion. It isn't the whole error, since tunnelling, other paths, anharmonic motion and the other atoms' entropy are left out. None is given where a barrier is too low for the theory, or from a molecule that the method binds by under 3kT. They haven't been checked against measurements, and aren't rates of growth or etching.", "tables": [{"of": "From the surface before the step over saddle 2.", "rates": [{"celsius": 100, "log10_per_second": {"r²SCAN+rVV10": -5.3, "CCSD(T) on a cluster": -6.7, "HSE06-D3(BJ)": -6.8, "rev-vdW-DF2": -5.2, "RPBE": -7.3, "ωB97M-V": -5.9}, "spread_in_decades": 1.6}, {"celsius": 200, "log10_per_second": {"r²SCAN+rVV10": -1.7, "CCSD(T) on a cluster": -2.8, "HSE06-D3(BJ)": -3.0, "rev-vdW-DF2": -1.7, "RPBE": -3.3, "ωB97M-V": -2.2}, "spread_in_decades": 1.3}, {"celsius": 300, "log10_per_second": {"r²SCAN+rVV10": 0.6, "CCSD(T) on a cluster": -0.3, "HSE06-D3(BJ)": -0.4, "rev-vdW-DF2": 0.6, "RPBE": -0.7, "ωB97M-V": 0.2}, "spread_in_decades": 1.0}, {"celsius": 400, "log10_per_second": {"r²SCAN+rVV10": 2.2, "CCSD(T) on a cluster": 1.4, "HSE06-D3(BJ)": 1.3, "rev-vdW-DF2": 2.2, "RPBE": 1.1, "ωB97M-V": 1.9}, "spread_in_decades": 0.9}]}, {"of": "Backwards from the path's end over saddle 2. The molecule can desorb instead, so this doesn't rank gases by how readily they react.", "rates": [{"celsius": 100, "log10_per_second": {"r²SCAN+rVV10": -5.9, "CCSD(T) on a cluster": -8.8, "HSE06-D3(BJ)": -6.6, "rev-vdW-DF2": -5.6, "RPBE": null, "ωB97M-V": -7.5}, "spread_in_decades": 3.2}, {"celsius": 200, "log10_per_second": {"r²SCAN+rVV10": -2.2, "CCSD(T) on a cluster": -4.5, "HSE06-D3(BJ)": -2.7, "rev-vdW-DF2": -2.0, "RPBE": null, "ωB97M-V": -3.5}, "spread_in_decades": 2.5}, {"celsius": 300, "log10_per_second": {"r²SCAN+rVV10": 0.2, "CCSD(T) on a cluster": -1.7, "HSE06-D3(BJ)": -0.3, "rev-vdW-DF2": 0.4, "RPBE": null, "ωB97M-V": -0.8}, "spread_in_decades": 2.1}, {"celsius": 400, "log10_per_second": {"r²SCAN+rVV10": 1.9, "CCSD(T) on a cluster": 0.3, "HSE06-D3(BJ)": 1.5, "rev-vdW-DF2": 2.0, "RPBE": null, "ωB97M-V": 1.0}, "spread_in_decades": 1.7}]}]}, "notes": ["A separate search over sites and conformers found no product of this equation alone that lies more than 0.05 eV below this path's."], "states": {"about": "All of these are r²SCAN+rVV10's, unless a key names another method. An atom's number is its place in the cell, and a bonded neighbour is any atom within about 1.3 times the sum of the covalent radii, which at a saddle can be a mere contact. Energies count from the surface before the step, with any arriving gas far away. An imaginary wavenumber is from DFT's curvature along a direction that the optimiser's model gave, so its size is a lower limit. Stiff vibrations are the harmonic ones above 1300 cm⁻¹, of the atoms around the reacting bonds alone. A slab's gap and edges are those of the whole thin slab at its k-points, surface states and underside included, so they aren't the material's own. Where a molecule has no bound empty level, its LUMO is a state of its box. The dipole is the whole cell's, and is positive where its positive end is on top.", "in_order": [{"state": "the surface before the step", "is": "a minimum", "energy_eV": 0.0, "lengths_Å": {"H97–I102": 4.86, "Si101–O96": 4.13, "O96–H97": 0.96, "Si101–I102": 2.42}, "stiff_vibrations_per_cm": [3766], "bonded_neighbours_Å": {"O96": "H97 0.96, Si72 1.63", "H97": "O96 0.96", "Si101": "O100 1.62, I102 2.42, I104 2.42, I103 2.46", "I102": "Si101 2.42"}, "bader_charges_e": {"O96": -1.44, "H97": 0.62, "Si101": 2.48, "I102": -0.53}, "gap_eV": {"r²SCAN+rVV10": 4.1, "HSE06-D3(BJ)": 4.76}, "band_edges_from_the_vacuum_eV": {"r²SCAN+rVV10": {"highest_filled": -7.11, "lowest_empty": -3.01}, "HSE06-D3(BJ)": {"highest_filled": -7.55, "lowest_empty": -2.8}}, "dipole_e_Å": -0.4}, {"state": "the path's start", "is": "a minimum", "energy_eV": 0.1, "lengths_Å": {"H97–I102": 3.88, "Si101–O96": 3.53, "O96–H97": 0.97, "Si101–I102": 2.47}}, {"state": "saddle 1", "is": "a saddle", "energy_eV": 1.09, "lengths_Å": {"H97–I102": 2.97, "Si101–O96": 2.1, "O96–H97": 1.0, "Si101–I102": 2.61}, "angles_deg": {"O96–H97–I102": 93, "Si101–I102–H97": 56, "H97–O96–Si101": 113, "I102–Si101–O96": 84}, "imaginary_wavenumber_per_cm": 25, "stiff_vibrations_per_cm": [3038], "bonded_neighbours_Å": {"O96": "H97 1.00, Si72 1.67, Si101 2.10", "H97": "O96 1.00", "Si101": "O100 1.66, O96 2.10, I104 2.46, I103 2.54, I102 2.61", "I102": "Si101 2.61"}, "bader_charges_e": {"O96": -1.53, "H97": 0.68, "Si101": 2.33, "I102": -0.41}, "gap_eV": {"r²SCAN+rVV10": 2.9, "HSE06-D3(BJ)": 3.55}, "dipole_e_Å": -0.83}, {"state": "intermediate 1", "is": "a minimum", "energy_eV": 1.08, "lengths_Å": {"H97–I102": 2.95, "Si101–O96": 1.91, "O96–H97": 1.02, "Si101–I102": 2.69}}, {"state": "saddle 2", "is": "a saddle", "energy_eV": 1.3, "lengths_Å": {"H97–I102": 2.19, "Si101–O96": 1.79, "O96–H97": 1.04, "Si101–I102": 3.11}, "angles_deg": {"O96–H97–I102": 139, "Si101–I102–H97": 46, "H97–O96–Si101": 102, "I102–Si101–O96": 72}, "imaginary_wavenumber_per_cm": 60, "stiff_vibrations_per_cm": [2435], "bonded_neighbours_Å": {"O96": "H97 1.04, Si72 1.71, Si101 1.79", "H97": "O96 1.04", "Si101": "O100 1.66, O96 1.79, I104 2.43, I103 2.45, I102 3.11", "I102": "Si101 3.11"}, "bader_charges_e": {"O96": -1.56, "H97": 0.6, "Si101": 2.57, "I102": -0.55}, "gap_eV": {"r²SCAN+rVV10": 2.73, "HSE06-D3(BJ)": 3.36}, "dipole_e_Å": -0.95}, {"state": "the path's end", "is": "a minimum", "energy_eV": 0.06, "lengths_Å": {"H97–I102": 1.63, "Si101–O96": 1.64, "O96–H97": 3.25, "Si101–I102": 5.41}, "stiff_vibrations_per_cm": [2122], "bonded_neighbours_Å": {"O96": "Si72 1.64, Si101 1.64", "H97": "I102 1.63", "Si101": "O100 1.63, O96 1.64, I103 2.42, I104 2.43", "I102": "H97 1.63"}, "bader_charges_e": {"O96": -1.67, "H97": 0.03, "Si101": 2.84, "I102": -0.01}, "gap_eV": {"r²SCAN+rVV10": 4.78, "HSE06-D3(BJ)": 5.41}, "dipole_e_Å": -0.57}, {"state": "the surface after the step", "is": "a minimum", "lengths_Å": {"Si101–O96": 1.65}, "bonded_neighbours_Å": {"O96": "Si101 1.65, Si72 1.66", "Si101": "O100 1.63, O96 1.65, I103 2.42, I104 2.43"}, "bader_charges_e": {"O96": -1.67, "Si101": 2.84}, "gap_eV": {"r²SCAN+rVV10": 4.81, "HSE06-D3(BJ)": 5.45}, "band_edges_from_the_vacuum_eV": {"r²SCAN+rVV10": {"highest_filled": -7.18, "lowest_empty": -2.36}, "HSE06-D3(BJ)": {"highest_filled": -7.63, "lowest_empty": -2.18}}, "dipole_e_Å": -0.52}, {"state": "the leaving gas", "is": "a molecule of HI", "lengths_Å": {"H97–I102": 1.61}, "stiff_vibrations_per_cm": [2318], "bonded_neighbours_Å": {"H97": "I102 1.61", "I102": "H97 1.61"}, "bader_charges_e": {"H97": -0.06, "I102": 0.06}, "homo_lumo_gap_eV": {"r²SCAN+rVV10": 5.62, "HSE06-D3(BJ)": 6.2}}]}, "structures": {"about": "Positions in Å of the reacting groups and the atoms that hold them, with the vacuum along +z. The slab is periodic in its plane, so two bonded atoms may be printed a cell apart. The minima and saddles are r²SCAN+rVV10's.", "the path's start": "Si72 8.22 6.41 14.73; O96 8.42 5.09 15.61; H97 7.75 4.40 15.73; O100 11.34 5.39 15.89; Si101 11.40 5.27 17.50; I102 10.46 3.09 18.17; I103 13.72 5.32 18.19; I104 10.11 7.02 18.57", "saddle 1": "Si72 8.27 6.60 14.74; O96 8.53 5.32 15.78; H97 7.92 4.53 15.81; O100 11.02 5.44 15.84; Si101 10.09 5.20 17.19; I102 8.23 4.23 18.75; I103 11.78 3.52 18.05; I104 10.17 7.40 18.29", "saddle 2": "Si72 8.27 6.77 14.71; O96 8.42 5.54 15.89; H97 7.58 5.35 16.48; O100 10.92 5.50 15.90; Si101 9.76 5.39 17.07; I102 7.07 5.02 18.58; I103 10.46 3.26 18.07; I104 10.12 7.39 18.41", "the path's end": "Si72 8.28 6.57 14.71; O96 8.49 5.30 15.73; H97 5.45 6.43 15.39; O100 11.07 5.51 15.94; Si101 9.72 5.24 16.81; I102 4.51 5.10 15.36; I103 10.01 3.16 18.01; I104 9.40 7.01 18.45"}, "run_times": ["search for the lowest product with the learned potential PET-MAD and D3(BJ), 2 runs (104 to 106 atoms): 484 to 506 s each on 16 vCPUs (AMD EPYC).", "first guesses at the step's saddles with the learned potential PET-MAD and D3(BJ), 2 runs (104 to 106 atoms): 364 to 532 s each on 16 vCPUs (AMD EPYC, Intel Xeon).", "relaxations with a learned potential, and not DFT, 2 runs (102 to 104 atoms): 22 to 40 s each on one shared H100.", "checks of the proposed structures with the learned potential PET-MAD and D3(BJ), 3 runs (104 to 106 atoms): 45 to 121 s each on 8 vCPUs (AMD EPYC).", "r²SCAN+rVV10 relaxation in our DFT code, with the learned potential PET-MAD choosing the steps, 11 runs (101 to 104 atoms): 38 to 172 s each on 16 vCPUs (AMD EPYC, Intel Xeon).", "r²SCAN+rVV10 single point in our DFT code, with a search for lower electronic states, 16 runs (101 to 104 atoms): 40 to 199 s each on 16 vCPUs (AMD EPYC, Intel Xeon).", "r²SCAN+rVV10 relaxation of a molecule in our DFT code, with the learned potential PET-MAD choosing the steps, 2 runs (2 to 5 atoms): 21 to 50 s each on 8 vCPUs (AMD EPYC, Intel Xeon).", "r²SCAN+rVV10 single point of a molecule in our DFT code, with a search for lower electronic states, 2 runs (2 to 5 atoms): 30 to 61 s each on 8 vCPUs (Intel Xeon).", "search for the step's paths with the learned potential PET-MAD and D3(BJ) (104 atoms): 5,848 s on 16 vCPUs (AMD EPYC).", "searches for saddles and their ends with a learned potential, and not DFT, 3 runs (104 atoms): 23 to 277 s each on one shared H100.", "turning groups about their bonds, with no energies: 2 s on 4 vCPUs (AMD EPYC).", "r²SCAN+rVV10 search for saddles and their ends in our DFT code, with the learned potential PET-MAD choosing the steps (104 atoms): 1,446 s on 16 vCPUs (AMD EPYC).", "rev-vdW-DF2 single point of a molecule in our DFT code, with a search for lower electronic states (2 atoms): 40 s on 8 vCPUs (Intel Xeon).", "RPBE single point of a molecule in our DFT code, with a search for lower electronic states (2 atoms): 26 s on 8 vCPUs (Intel Xeon).", "HSE06-D3(BJ) single point of a molecule in our DFT code, with a search for lower electronic states (2 atoms): 55 s on 8 vCPUs (Intel Xeon).", "ωB97M-V single point of a molecule in our DFT code, with a search for lower electronic states (2 atoms): 172 s on 8 vCPUs (Intel Xeon).", "rev-vdW-DF2 single point in our DFT code, with a search for lower electronic states (104 atoms): 54 s on 16 vCPUs (AMD EPYC).", "RPBE single point in our DFT code, with a search for lower electronic states (104 atoms): 50 s on 16 vCPUs (Intel Xeon).", "HSE06-D3(BJ) single point in our DFT code, with a search for lower electronic states (104 atoms): 14 s on one H100.", "ωB97M-V single point in our DFT code, with a search for lower electronic states (104 atoms): 26 s on one H100.", "rev-vdW-DF2 single points on 4 structures in our DFT code, with a search for lower electronic states (104 atoms): 342 s on 16 vCPUs (Intel Xeon).", "RPBE single points on 4 structures in our DFT code, with a search for lower electronic states (104 atoms): 93 s on 16 vCPUs (AMD EPYC).", "HSE06-D3(BJ) single points on 4 structures in our DFT code, with a search for lower electronic states (104 atoms): 57 s on one H100.", "ωB97M-V single points on 4 structures in our DFT code, with a search for lower electronic states (104 atoms): 100 s on one H100.", "r²SCAN+rVV10 force constants by finite differences in our DFT code, 5 runs (102 to 104 atoms): 291 to 800 s each on 16 vCPUs (AMD EPYC, Intel Xeon).", "r²SCAN+rVV10 force constants by finite differences in our DFT code (2 atoms): 93 s on 8 vCPUs (Intel Xeon).", "single points of a molecule or a capped cluster in HSE06-D3(BJ), ωB97M-V, r²SCAN+rVV10, in a triple-zeta basis, in our DFT code, 6 runs (2 to 12 atoms): 5 to 33 s each on 8 vCPUs (AMD EPYC, AMD EPYC 9755).", "CCSD(T) of a molecule or a capped cluster in a triple-zeta basis, with MP2 in a quadruple-zeta one, in our DFT code, 5 runs (10 to 12 atoms): 33 to 132 s each on 16 vCPUs (AMD EPYC, Intel Xeon).", "CCSD(T) of a molecule or a capped cluster in a triple-zeta basis, with MP2 in a quadruple-zeta one, in our DFT code (2 atoms): 5 s on 8 vCPUs (AMD EPYC)."]}